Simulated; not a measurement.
{"formula": "Fe2Ni9Zn", "space_group": "P4/mmm", "property": "plasma frequency and Fermi velocity", "method": {"name": "r²SCAN", "program": "The DFT code and BoltzTraP2 26.3.1", "known_error": "In our tests on 28 metals, its plasma frequencies missed the measured ones by 13% in the median and were mostly too high, most of all in the magnets Fe and FeSn, at 1.7 and 2.6 times the measured."}, "notes": ["BoltzTraP2 interpolated the bands from 980 irreducible k-points. The sums over the Fermi surface are at 300 K, without spin–orbit coupling. The plasma frequency is Drude's, unscreened. All electrons are taken to have one mean free path λ, which isn't calculated. Correlations that make electrons heavier are left out.", "These are the figures of the magnetic order that is given, and can change much with that order.", "The remaining notes are on the crystal's structure and ground state.", "r²SCAN can give a metal moments that are too large, or that the real one lacks, and can choose the wrong order."], "structure": {"cell": {"a": 3.524, "c": 10.518}, "sites": [["Fe", "2g", 0, 0, 0.3318], ["Ni", "1c", 0.5, 0.5, 0], ["Ni", "2e", 0, 0.5, 0.5], ["Ni", "2h", 0.5, 0.5, 0.3348], ["Ni", "4i", 0, 0.5, 0.1698], ["Zn", "1a", 0, 0, 0]], "relaxed_in": "r²SCAN", "starting_structure": "a calculated one from the Alexandria database"}, "values": {"plasma_frequency_eV": 5.61, "rms_fermi_velocity_1e5_m_per_s": 5.33, "resistivity_times_mean_free_path_1e-16_ohm_m2": 10.4, "lowest_plasma_frequency_eV": 5.54, "highest_plasma_frequency_eV": 5.65, "resistivity_times_mean_free_path_along_best_axis_1e-16_ohm_m2": 10.0, "resistivity_times_mean_free_path_along_worst_axis_1e-16_ohm_m2": 11.3, "spin_polarisation_of_current_percent": 72}, "ground_state": {"method": "r²SCAN", "program": "dft", "energy_above_hull_meV_per_atom": 0, "magnetic_order": "ferromagnetic"}, "notes_on_the_results": {"notes": ["The plasma frequency is 5.65 eV in the ab plane and 5.54 along c, with a root mean square of 5.61.", "The resistivity times λ is 10.0 × 10⁻¹⁶ Ω m² in the ab plane and 11.3 along c, with a harmonic mean of 10.4.", "The mean plasma frequency is 5.21 eV for the majority spin and 2.08 eV for the minority spin, which add in squares. In these sums the two spins have 0.15 and 0.31 states per eV and atom, with root-mean-square velocities of 8.59 and 2.42 × 10⁵ m/s. With one relaxation time, the current's spin polarisation is 72%, in favour of the majority spin."]}, "run_times": {"this_property": ["r²SCAN single point with band energies, 11 runs (12 atoms, 726 k-points, spin-polarised): from 19 s (bands at 72 k-points) to 52 s (bands at 320 k-points) on 16 vCPUs, summing to 6.3 min.", "BoltzTraP2, band interpolation and Boltzmann transport, 4 runs (12 atoms): from 38 s (26 bands, 371 irreducible k-points) to 58 s (25 bands, 72 irreducible k-points) on 4 vCPUs (AMD EPYC), summing to 3.1 min.", "Together these used 1.9 vCPU-hours."]}}